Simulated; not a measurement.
{"formula": "K2CaTa2O7", "space_group": "I4/mmm", "property": "Bader charges", "method": {"name": "r²SCAN, with Bader's analysis of the density", "program": "our DFT code", "known_error": "In our tests on over 100 crystals, our DFT code's and VASP's mean charges of an element differed by 0.01 e in the median, and by about 0.3 e at most, in perchlorates, where our DFT code's match a calculation with all the electrons."}, "notes": ["Sites are numbered by element in the order of the structure's list, and are given only where an element's atoms differ by 0.05 e or more.", "A Bader charge is not an oxidation state: in a salt it's usually smaller, and in an alloy it also counts how the atoms share the space.", "Our own script averages the atoms' charges, and gives any maximum of the density on a bond between two like atoms of a non-metal or metalloid to those atoms.", "The values leave out spin–orbit coupling.", "The remaining notes are on the crystal's structure and ground state.", "The gap in r²SCAN is typically 20 to 30% too narrow, by our tests."], "values": {"mean_charges_e": {"K": 0.85, "Ca": 1.66, "Ta": 3.01, "O": -1.34}, "charges_of_unlike_sites_e": {"O1": -1.4, "O2": -1.28, "O3": -1.35}, "mean_basin_volumes_Å3": {"K": 19.0, "Ca": 12.4, "Ta": 8.9, "O": 14.5}}, "structure": {"cell": {"a": 3.958, "c": 21.664}, "sites": [["K", "4e", 0, 0, 0.1932], ["Ca", "2a", 0, 0, 0], ["Ta", "4e", 0, 0, 0.4048], ["O", "2b", 0, 0, 0.5], ["O", "4e", 0, 0, 0.319], ["O", "8g", 0, 0.5, 0.0851]], "relaxed_in": "r²SCAN", "starting_structure": "a calculated one, made by putting other elements into a structure from the Materials Project or the Crystallography Open Database and relaxing it with the learned potential PET-OMat"}, "ground_state": {"method": "r²SCAN", "program": "our DFT code", "energy_above_hull_meV_per_atom": 9, "magnetic_order": "none"}, "run_times": {"this_property": ["Our DFT code, r²SCAN single point with Bader charges (12 atoms, 256 k-points): 19 s on 4 vCPUs (Intel Xeon)."]}}